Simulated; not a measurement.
{"formula": "Y(SeO3)F", "space_group": "P2_1/c", "property": "large polarons", "method": {"name": "r²SCAN, by Fröhlich's model and Feynman's solution of it, from the band masses, the Born charges and the vibrations at Γ", "program": "dft", "known_error": "In our tests on six simple semiconductors and halides, the electrons' coupling lay within 20% of the value that follows from measurements in five (listed by Devreese, arXiv:cond-mat/0004497) and was half of it in CuCl (whose measured phonon we took from memory), and holes, edges of d or f bands and compounds of Pb, Bi or Po weren't tested."}, "notes": ["Spin–orbit coupling is left out. Where an edge is made of the levels of Se, other than s levels, it can change that carrier's mass severalfold, and the other values change with the mass.", "Masses are in electron masses, at the polar phonons' energy from each band edge, and α is the Fröhlich coupling. The model leaves out short-range forces, which can trap a carrier whatever its α.", "Here k is in the reciprocal vectors of the cell that is given.", "The remaining notes are on the crystal's structure and ground state.", "The gap in r²SCAN is typically 20 to 30% too narrow, by our tests."], "values": {"electron_frohlich_coupling": 4.19, "electron_polaron_binding_meV": 245, "electron_polaron_mass_m_e": 5.1, "hole_frohlich_coupling": 6.25, "hole_polaron_binding_meV": null, "hole_polaron_mass_m_e": null, "mean_longitudinal_polar_phonon_meV": 55}, "structure": {"cell": {"a": 6.589, "b": 6.911, "c": 7.193, "beta": 98.97}, "sites": [["Y", "4e", 0.1407, 0.1399, 0.324], ["Se", "4e", 0.3522, 0.6181, 0.2893], ["O", "4e", 0.1761, 0.032, 0.6495], ["O", "4e", 0.1781, 0.6957, 0.7804], ["O", "4e", 0.488, 0.1848, 0.3602], ["F", "4e", 0.166, 0.1167, 0.0241]], "relaxed_in": "r²SCAN", "starting_structure": "a calculated one from the Materials Project"}, "ground_state": {"method": "r²SCAN", "program": "dft", "energy_above_hull_meV_per_atom": 3, "magnetic_order": "none"}, "notes_on_the_results": {"notes": ["ε∞ is 3.39 and ε₀ is 10.5, and 1/ε∞ − 1/ε₀, as a mean over directions, is 0.199. The longitudinal polar modes that screen most lie between 20 and 105 meV. One mean stands for them only roughly.", "Electrons, at the zone-boundary point k = (0, 0.5, 0.5): the conductivity mass is 1.6, and α uses ⟨√m⟩² = 1.7, over 2 bands. Summed over the polar modes, α is 4.19, and with a mean phonon of 55 meV the length √(ħ/2mω) is 6.4 Å. The polaron is bound by 245 meV, and its mass is 5.1. With the band's anisotropy, the coupling adds to the polaron's mass, to first order, as α = 4.76 would in a round band. The bands' mixing, which is left out, would make the polaron heavier. By direction and band, the masses run from about 0.78 to 4.7 or more, so one mass stands for them only roughly. The band is no ellipsoid, and by a rough estimate its warping could change the polaron's mass by a tenth to a fifth.", "Holes, at a point near k = (0.22, 0, −0.16): the conductivity mass is 2.9, and α uses ⟨√m⟩² = 3.8. Summed over the polar modes, α is 6.25, and with a mean phonon of 56 meV the length √(ħ/2mω) is 4.2 Å. The polaron is bound by 395 meV, and its mass is 45. With the band's anisotropy, the coupling adds to the polaron's mass, to first order, as α = 8.92 would in a round band. By direction and band, the masses run from about 1.1 to 12 or more, so one mass stands for them only roughly. The polaron's binding and mass count as no value, since so strongly coupled a carrier may well trap itself and hop, which a large polaron's model doesn't describe. The conductivity mass and the polaron's mass are unsure, since they depend on how the band is interpolated and averaged between the calculated directions.", "Each band within 0.12 eV of an edge is calculated out to 0.4 Å⁻¹ from it, and interpolated smoothly between the calculated directions. The conductivity mass is from the carriers' mean squared speed in those bands, by Boltzmann's weights. Their kT is set to two fifths of the phonons' energy, so that a parabolic band's current would be carried at that energy.", "For the coupling and the range of masses, a band is taken as a parabola in each direction, which understates α and the polaron's mass where it flattens further out. Where it doesn't reach the phonons' energy, the parabola is fitted where it comes nearest to that, and is rough. In the coupling, a split-off band counts by its Boltzmann factor at 300 K, or is left out if it's over 0.04 eV away and flat in some direction. A polaron's mass is the conductivity mass times the factor that Feynman's whole solution gives for the ellipsoid that best fits its band."]}, "run_times": {"this_property": ["r²SCAN DFPT Γ-point phonons, permittivity and Born charges with their ground state (24 atoms, 36 k-points, further k-points of its own for the field's response): 63 s on 16 vCPUs (AMD EPYC).", "r²SCAN single point with band energies, 2 runs (24 atoms, 36 k-points): 17 s (bands at 105 k-points) and 34 s (bands at 197 k-points) on 16 vCPUs (AMD EPYC).", "r²SCAN single point with band energies, 6 runs (24 atoms, 36 k-points): from 14 s (bands at 1 k-point) to 37 s (bands at 10 k-points) on 4 vCPUs, summing to 2.2 min.", "Together these used 39 vCPU-minutes."]}}